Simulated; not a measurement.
{"material": "NbIr₃ on 6H-SiC(000-1)", "family": "contacts to silicon carbide", "design": {"semiconductor": "6H-SiC", "face": "(000-1)", "contact": "NbIr3"}, "name": "NbIr₃ on 6H-SiC(000-1)", "semiconductor": "6H-SiC", "semiconductor_face": "(000-1)", "contact": "NbIr3", "contact_structure": "relaxed from COD 1538111", "contact_space_group": "Pm-3m", "spin": "none, so any magnetic order is left out", "terminating_element": null, "segregated_element": null, "method": "Periodic cells of alternating semiconductor and contact, each with two interfaces and its own orientation of the contact, which takes the strain. The learned potential PET-MAD chose each cell's endings and arrangement. Our DFT code then relaxed all but the semiconductor's middle in r²SCAN (PAW, 480 eV). A barrier joins r²SCAN's Fermi level to the bulk's HSE06 band edges through the electrostatic potential in that middle, with spin–orbit coupling in the valence edge. It is the named face's, and the interface energy is the mean of that face's and the opposite one's. The interface energy is against the bulk semiconductor and the strained contact, whose strain energy is the learned potential's, at the chemical potentials given, which are in the middle of any range that is left free, and against the pure element for any added atoms. That with no reservoir has each cell at the potentials that favour it least, of those that the two crystals allow. A relaxation has settled once its forces are under 0.12 eV/Å and the next step promises under 0.03 eV, or once they are under 0.35 eV/Å and two steps have gained under 0.03 eV.", "check_against_measurements": {"summary": "This method failed its comparison with measurements on such contacts. Against 8 published barriers of cleanly laid or reacted contacts on bare 6H-SiC, it was 0.39 eV off (root mean square), and 0.18 eV too high on average. Seven more, on oxygen-covered 3C-SiC, were 0.71 eV too low. Over all 15, the difference between two contacts was 0.51 eV off, which is worse than the 0.41 eV of predicting none, and had the right sign in only 12 of 23 pairs that differ by 0.2 eV or more. Most compounds, and interface energies, are unchecked. The calculated gaps are 0.11 to 0.14 eV under the measured ones in Hara's thesis (Kyoto University). So these values are this method's, and aren't known to be a real contact's.", "properties": {}}, "notes": ["with one cell, the barrier is that of the arrangement found, and another search could give a different one", "on this polar face the barrier is rough, as the potential's slope in the semiconductor's middle is followed in a straight line to the face", "every interface is clean and at 0 K; the search lets the outer 3 to 4 Å of each crystal mix, which for a reactive metal can take up most or all of the contact, as that may be only 11 Å thick", "the search is short and can miss the lowest arrangement, and the barriers have no image lowering or band bending", "the k-mesh is shifted to leave out the zone's centre, so states at a band's very edge aren't sampled; a negative barrier means that the Fermi level lies in the band, and its size is rough", "VASP supplied the band edges' small steps from the k-mesh to the true extrema, and the spin–orbit shift", "the search could add or remove outer atoms, so the element that meets the contact needn't be the one that usually ends this face"], "electron_barrier_eV": 0.48, "hole_barrier_eV": 2.43, "hse06_band_gap_eV": 2.91, "interface_energy_J_per_m2": 1.4, "interface_energy_with_no_reservoir_J_per_m2": 2.23, "values_are": "means over the cells", "cells_without_a_result": 0, "barrier_standard_error_eV": 0.27, "barrier_standard_error_is": "from the 0.27 eV by which such a contact's cells usually scatter", "chemical_potentials_against_the_elements_eV": {"Si": -0.36, "C": -0.36, "Nb": -1.35, "Ir": -0.45}, "cells": [{"contact_face": "(100)", "contact_strains_percent": [0.4, -3.4], "area_angstrom2": 73.8, "formula": "C72Ir54Nb15Si82", "electron_barrier_eV": 0.48, "hole_barrier_eV": 2.43, "interface_energy_J_per_m2": 1.4, "rough_electron_barrier_at_the_opposite_face_eV": 1.89, "k_mesh": [6, 2, 1], "largest_force_eV_per_angstrom": 0.194, "relaxation_settled": true, "thickest_mixed_layer_angstrom": 0.1, "contact_atoms": 69, "contact_atoms_over_3.6_angstrom_from_the_semiconductors": 41, "structure_from_the_learned_potential": {"lattice_angstrom": [[4.615, 2.664, 0.0], [-9.23, 10.658, 0.0], [-5.305, 4.6, 35.888]], "species": ["Ir", "Nb", "Ir", "Nb", "Ir", "Ir", "Ir", "Nb", "Nb", "Nb", "Ir", "Si", "Ir", "Ir", "Ir", "Ir", "Ir", "Ir", "Ir", "Ir", "Si", "Si", "Si", "Si", "Si", "Si", "Si", "Si", "Si", "C", "C", "C", "C", "C", "C", "C", "C", "C", "Si", "Si", "Si", "Si", "Si", "Si", "Si", "Si", "Si", "C", "C", "C", "C", "C", "C", "C", "C", "C", "Si", "Si", "Si", "Si", "Si", "Si", "Si", "Si", "Si", "C", "C", "C", "C", "C", "C", "C", "C", "C", "Si", "Si", "Si", "Si", "Si", "Si", "Si", "Si", "Si", "C", "C", "C", "C", "C", "C", "C", "C", "C", "Si", "Si", "Si", "Si", "Si", "Si", "Si", "Si", "Si", "C", "C", "C", "C", "C", "C", "C", "C", "C", "Si", "Si", "Si", "Si", "Si", "Si", "Si", "Si", "Si", "C", "C", "C", "C", "C", "C", "C", "C", "C", "Si", "Si", "Si", "Si", "Si", "Si", "Si", "Si", "Si", "C", "C", "C", "C", "C", "C", "C", "C", "C", "Si", "Si", "Si", "Si", "Si", "Si", "Si", "Si", "Si", "C", "C", "C", "C", "C", "C", "C", "C", "C", "Si", "Si", "Si", "Si", "Si", "Si", "Si", "Si", "Si", "Ir", "Ir", "Ir", "Ir", "Ir", "Ir", "Ir", "Ir", "Ir", "Ir", "Nb", "Nb", "Nb", "Ir", "Ir", "Nb", "Nb", "Ir", "Ir", "Ir", "Ir", "Ir", "Ir", "Ir", "Ir", "Ir", "Ir", "Ir", "Ir", "Ir", "Nb", "Nb", "Nb", "Nb", "Nb", "Ir", "Ir", "Ir", "Ir", "Ir", "Ir", "Ir", "Ir", "Ir", "Ir", "Ir", "Ir", "Ir", "Ir", "Ir"], "cartesian_positions_angstrom": [[-3.515, 5.286, -14.719], [-1.184, 6.534, -14.752], [-2.461, 8.978, -14.708], [-4.795, 7.737, -14.757], [3.93, 3.14, -14.642], [-6.202, 10.045, -14.642], [0.216, 4.215, -14.636], [1.627, 1.807, -14.642], [-3.875, 11.396, -14.623], [-2.112, 2.878, -14.622], [-3.005, 7.128, -12.833], [-0.663, 8.477, -12.83], [-4.305, 9.59, -12.784], [-1.7, 4.668, -12.78], [-5.839, 11.968, -12.752], [-0.166, 2.294, -12.753], [-8.044, 10.464, -12.721], [2.045, 3.79, -12.71], [0.44, 6.259, -12.682], [-6.46, 8.008, -12.68], [-7.696, 9.794, -10.44], [1.531, 4.427, -10.436], [-6.14, 12.432, -10.429], [-0.003, 1.789, -10.424], [-3.07, 7.107, -10.432], [-4.608, 9.777, -10.426], [-1.533, 4.445, -10.419], [0.012, 7.054, -10.409], [-1.572, 9.799, -10.409], [-4.632, 6.206, -9.802], [1.538, 0.911, -9.762], [3.085, 3.547, -9.763], [-4.6, 11.548, -9.762], [-6.158, 8.912, -9.752], [-0.003, 3.564, -9.748], [-3.058, 3.533, -9.746], [-1.543, 6.218, -9.744], [-3.078, 8.881, -9.744], [-4.622, 6.213, -7.896], [1.54, 0.897, -7.878], [-4.609, 11.55, -7.879], [3.079, 3.552, -7.876], [0.0, 3.557, -7.87], [-6.157, 8.891, -7.868], [-1.54, 6.218, -7.869], [1.543, 6.21, -7.866], [-3.078, 8.882, -7.87], [-4.619, 7.99, -7.256], [-3.082, 5.329, -7.254], [-9.225, 10.661, -7.248], [-6.15, 10.668, -7.246], [1.54, 2.67, -7.244], [-1.538, 7.995, -7.245], [-1.534, 2.662, -7.241], [-3.076, 10.66, -7.243], [-0.001, 5.331, -7.24], [-6.151, 10.661, -5.354], [-4.616, 7.992, -5.358], [-3.076, 10.659, -5.353], [-3.079, 5.33, -5.357], [-1.537, 7.995, -5.354], [-1.536, 2.664, -5.351], [0.001, 5.33, -5.352], [0.003, 0.002, -5.356], [1.54, 2.666, -5.353], [1.54, 0.889, -4.717], [-6.152, 8.882, -4.719], [-4.614, 11.548, -4.717], [-4.615, 6.218, -4.717], [-3.078, 8.881, -4.719], [1.54, 6.218, -4.717], [-1.54, 6.217, -4.718], [3.078, 3.552, -4.716], [0.001, 3.554, -4.715], [1.538, 0.888, -2.831], [-6.153, 8.882, -2.831], [-4.615, 11.546, -2.831], [-4.615, 6.217, -2.831], [-3.077, 8.882, -2.831], [1.538, 6.217, -2.831], [-1.538, 6.217, -2.831], [3.077, 3.553, -2.831], [0.0, 3.553, -2.831], [0.0, 1.776, -2.204], [-7.692, 9.77, -2.204], [-6.153, 12.434, -2.204], [-1.538, 9.77, -2.204], [-4.615, 9.77, -2.204], [0.0, 7.105, -2.204], [-3.077, 7.105, -2.204], [1.538, 4.441, -2.204], [-1.538, 4.441, -2.204], [0.0, 1.776, -0.317], [-7.692, 9.77, -0.317], [-6.153, 12.434, -0.317], [-1.538, 9.77, -0.317], [-4.615, 9.77, -0.317], [0.0, 7.105, -0.317], [-3.077, 7.105, -0.317], [1.538, 4.441, -0.317], [-1.538, 4.441, -0.317], [-6.153, 10.658, 0.307], [-4.615, 7.993, 0.307], [-3.077, 10.658, 0.307], [-3.077, 5.329, 0.307], [-1.538, 7.993, 0.307], [-1.538, 2.664, 0.307], [0.0, 5.329, 0.307], [0.0, 0.0, 0.307], [1.538, 2.664, 0.307], [-6.153, 10.658, 2.2], [-4.615, 7.993, 2.2], [-3.077, 10.658, 2.2], [-3.077, 5.329, 2.2], [-1.538, 7.993, 2.2], [-1.538, 2.664, 2.2], [0.0, 5.329, 2.2], [0.0, 0.0, 2.2], [1.538, 2.664, 2.2], [0.0, 1.776, 2.831], [-7.692, 9.77, 2.831], [-6.153, 12.434, 2.831], [-1.538, 9.77, 2.831], [-4.615, 9.77, 2.831], [0.0, 7.105, 2.831], [-3.077, 7.105, 2.831], [1.538, 4.441, 2.831], [-1.538, 4.441, 2.831], [-0.005, 1.773, 4.714], [-7.7, 9.773, 4.718], [-6.151, 12.42, 4.719], [-1.548, 9.777, 4.719], [-4.614, 9.758, 4.718], [-0.002, 7.121, 4.702], [-3.08, 7.1, 4.714], [1.553, 4.428, 4.702], [-1.531, 4.443, 4.7], [1.526, 0.895, 5.36], [-6.166, 8.896, 5.363], [-4.607, 11.525, 5.364], [-4.632, 6.237, 5.368], [-3.074, 8.865, 5.359], [1.533, 6.212, 5.297], [-1.524, 6.22, 5.333], [3.088, 3.525, 5.369], [0.011, 3.56, 5.333], [1.527, 6.209, 7.149], [-1.516, 6.219, 7.204], [0.015, 3.566, 7.204], [1.514, 0.915, 7.242], [-3.063, 8.844, 7.241], [-6.179, 8.92, 7.247], [-4.592, 11.5, 7.249], [-4.644, 6.259, 7.266], [3.102, 3.501, 7.267], [-3.09, 5.354, 7.722], [-1.521, 2.635, 7.723], [-6.188, 10.73, 7.89], [-3.028, 10.588, 7.889], [-4.651, 8.072, 7.911], [-4.562, 13.248, 7.912], [1.519, 2.697, 7.917], [-1.518, 7.957, 7.916], [0.007, 5.33, 7.902], [-1.716, 3.014, 9.487], [-2.86, 4.996, 9.487], [-6.381, 11.102, 9.748], [-2.8, 10.232, 9.748], [-4.875, 8.503, 9.767], [-4.304, 12.834, 9.769], [1.433, 2.86, 9.824], [-1.418, 7.798, 9.822], [0.015, 5.334, 9.842], [-4.597, 10.658, 11.179], [-6.911, 9.336, 11.182], [1.878, 4.75, 11.309], [0.44, 7.242, 11.312], [-1.85, 5.919, 11.322], [-0.415, 3.432, 11.324], [-5.538, 6.929, 11.328], [3.233, 2.392, 11.335], [0.947, 1.079, 11.346], [-3.206, 8.269, 11.351], [0.014, 5.342, 13.309], [-0.9, 1.59, 13.312], [-3.69, 6.421, 13.314], [-5.089, 8.842, 13.272], [-4.114, 12.482, 13.272], [-2.739, 10.108, 13.324], [-6.458, 11.219, 13.32], [-2.297, 4.011, 13.281], [-1.366, 7.73, 13.343], [1.395, 2.949, 13.338], [0.942, 1.06, 15.275], [-4.602, 10.659, 15.276], [-1.835, 5.871, 15.292], [1.859, 4.817, 15.284], [-5.529, 6.944, 15.286], [-0.454, 3.483, 15.283], [3.252, 2.393, 15.274], [-3.227, 8.275, 15.288], [0.479, 7.203, 15.297], [-6.909, 9.325, 15.278], [-0.914, 1.616, 17.25], [-6.444, 11.19, 17.251], [-3.678, 6.402, 17.299], [0.012, 5.36, 17.255], [-2.76, 10.118, 17.261], [1.394, 2.947, 17.234], [-4.137, 12.518, 17.242], [-1.377, 7.741, 17.273], [-2.29, 4.016, 17.272], [-5.072, 8.792, 17.266], [0.935, 1.077, 19.182], [-4.603, 10.652, 19.208], [-1.818, 5.867, 19.248], [1.858, 4.818, 19.204], [-5.543, 6.944, 19.245], [-0.434, 3.476, 19.218], [3.242, 2.407, 19.178], [-3.224, 8.262, 19.242], [0.477, 7.211, 19.243], [-6.924, 9.328, 19.224]]}, "structure_relaxed_in_r2scan": {"lattice_angstrom": [[4.615, 2.664, 0.0], [-9.23, 10.658, 0.0], [-5.323, 4.671, 35.911]], "species": ["Ir", "Nb", "Ir", "Nb", "Ir", "Ir", "Ir", "Nb", "Nb", "Nb", "Ir", "Si", "Ir", "Ir", "Ir", "Ir", "Ir", "Ir", "Ir", "Ir", "Si", "Si", "Si", "Si", "Si", "Si", "Si", "Si", "Si", "C", "C", "C", "C", "C", "C", "C", "C", "C", "Si", "Si", "Si", "Si", "Si", "Si", "Si", "Si", "Si", "C", "C", "C", "C", "C", "C", "C", "C", "C", "Si", "Si", "Si", "Si", "Si", "Si", "Si", "Si", "Si", "C", "C", "C", "C", "C", "C", "C", "C", "C", "Si", "Si", "Si", "Si", "Si", "Si", "Si", "Si", "Si", "C", "C", "C", "C", "C", "C", "C", "C", "C", "Si", "Si", "Si", "Si", "Si", "Si", "Si", "Si", "Si", "C", "C", "C", "C", "C", "C", "C", "C", "C", "Si", "Si", "Si", "Si", "Si", "Si", "Si", "Si", "Si", "C", "C", "C", "C", "C", "C", "C", "C", "C", "Si", "Si", "Si", "Si", "Si", "Si", "Si", "Si", "Si", "C", "C", "C", "C", "C", "C", "C", "C", "C", "Si", "Si", "Si", "Si", "Si", "Si", "Si", "Si", "Si", "C", "C", "C", "C", "C", "C", "C", "C", "C", "Si", "Si", "Si", "Si", "Si", "Si", "Si", "Si", "Si", "Ir", "Ir", "Ir", "Ir", "Ir", "Ir", "Ir", "Ir", "Ir", "Ir", "Nb", "Nb", "Nb", "Ir", "Ir", "Nb", "Nb", "Ir", "Ir", "Ir", "Ir", "Ir", "Ir", "Ir", "Ir", "Ir", "Ir", "Ir", "Ir", "Ir", "Nb", "Nb", "Nb", "Nb", "Nb", "Ir", "Ir", "Ir", "Ir", "Ir", "Ir", "Ir", "Ir", "Ir", "Ir", "Ir", "Ir", "Ir", "Ir", "Ir"], "cartesian_positions_angstrom": [[-3.393, 5.207, -14.838], [-1.118, 6.489, -14.739], [-2.507, 8.873, -14.722], [-4.822, 7.585, -14.719], [3.96, 3.066, -14.683], [-6.195, 9.966, -14.668], [0.263, 4.151, -14.681], [1.651, 1.738, -14.626], [-3.887, 11.322, -14.576], [-2.063, 2.814, -14.597], [-3.142, 6.917, -12.789], [-1.199, 8.315, -12.7], [-4.353, 9.48, -12.788], [-1.613, 4.672, -12.815], [-5.824, 11.899, -12.766], [-0.148, 2.25, -12.795], [-8.046, 10.429, -12.736], [2.075, 3.726, -12.719], [0.444, 6.506, -12.645], [-6.522, 7.963, -12.71], [-7.696, 9.802, -10.422], [1.538, 4.41, -10.44], [-6.126, 12.427, -10.424], [-0.008, 1.802, -10.428], [-3.076, 7.125, -10.405], [-4.609, 9.769, -10.417], [-1.521, 4.472, -10.426], [-0.01, 7.074, -10.354], [-1.585, 9.817, -10.387], [-4.639, 6.224, -9.786], [1.54, 0.927, -9.768], [3.098, 3.543, -9.766], [-4.59, 11.542, -9.759], [-6.158, 8.925, -9.739], [-0.002, 3.576, -9.751], [-3.051, 3.537, -9.774], [-1.554, 6.229, -9.718], [-3.079, 8.888, -9.728], [-4.628, 6.221, -7.881], [1.537, 0.904, -7.878], [-4.607, 11.548, -7.874], [3.081, 3.552, -7.878], [-0.0, 3.563, -7.875], [-6.158, 8.898, -7.859], [-1.547, 6.221, -7.856], [1.543, 6.211, -7.875], [-3.079, 8.887, -7.859], [-4.621, 7.997, -7.24], [-3.087, 5.327, -7.245], [-9.224, 10.661, -7.245], [-6.154, 10.674, -7.239], [1.539, 2.675, -7.24], [-1.542, 7.998, -7.229], [-1.534, 2.664, -7.242], [-3.076, 10.664, -7.23], [0.0, 5.335, -7.235], [-6.154, 10.665, -5.351], [-4.617, 7.995, -5.351], [-3.078, 10.661, -5.347], [-3.081, 5.329, -5.353], [-1.539, 7.997, -5.348], [-1.537, 2.665, -5.353], [0.0, 5.331, -5.35], [0.002, 0.002, -5.354], [1.539, 2.668, -5.353], [1.538, 0.892, -4.712], [-6.154, 8.886, -4.712], [-4.616, 11.549, -4.711], [-4.616, 6.219, -4.711], [-3.079, 8.884, -4.711], [1.539, 6.217, -4.713], [-1.541, 6.218, -4.713], [3.078, 3.553, -4.714], [-0.0, 3.554, -4.713], [1.538, 0.888, -2.831], [-6.153, 8.882, -2.831], [-4.615, 11.546, -2.831], [-4.615, 6.217, -2.831], [-3.077, 8.882, -2.831], [1.538, 6.217, -2.831], [-1.538, 6.217, -2.831], [3.077, 3.553, -2.831], [0.0, 3.553, -2.831], [0.0, 1.776, -2.204], [-7.692, 9.77, -2.204], [-6.153, 12.434, -2.204], [-1.538, 9.77, -2.204], [-4.615, 9.77, -2.204], [0.0, 7.105, -2.204], [-3.077, 7.105, -2.204], [1.538, 4.441, -2.204], [-1.538, 4.441, -2.204], [0.0, 1.776, -0.317], [-7.692, 9.77, -0.317], [-6.153, 12.434, -0.317], [-1.538, 9.77, -0.317], [-4.615, 9.77, -0.317], [0.0, 7.105, -0.317], [-3.077, 7.105, -0.317], [1.538, 4.441, -0.317], [-1.538, 4.441, -0.317], [-6.153, 10.658, 0.307], [-4.615, 7.993, 0.307], [-3.077, 10.658, 0.307], [-3.077, 5.329, 0.307], [-1.538, 7.993, 0.307], [-1.538, 2.664, 0.307], [0.0, 5.329, 0.307], [0.0, 0.0, 0.307], [1.538, 2.664, 0.307], [-6.153, 10.658, 2.2], [-4.615, 7.993, 2.2], [-3.077, 10.658, 2.2], [-3.077, 5.329, 2.2], [-1.538, 7.993, 2.2], [-1.538, 2.664, 2.2], [0.0, 5.329, 2.2], [0.0, 0.0, 2.2], [1.538, 2.664, 2.2], [0.0, 1.776, 2.831], [-7.692, 9.77, 2.831], [-6.153, 12.434, 2.831], [-1.538, 9.77, 2.831], [-4.615, 9.77, 2.831], [0.0, 7.105, 2.831], [-3.077, 7.105, 2.831], [1.538, 4.441, 2.831], [-1.538, 4.441, 2.831], [-0.006, 1.776, 4.716], [-7.7, 9.775, 4.718], [-6.152, 12.422, 4.718], [-1.544, 9.779, 4.715], [-4.61, 9.761, 4.715], [0.0, 7.122, 4.706], [-3.077, 7.103, 4.717], [1.55, 4.433, 4.706], [-1.532, 4.445, 4.707], [1.524, 0.898, 5.354], [-6.162, 8.901, 5.351], [-4.607, 11.523, 5.362], [-4.632, 6.244, 5.362], [-3.069, 8.87, 5.354], [1.532, 6.214, 5.308], [-1.522, 6.224, 5.335], [3.086, 3.523, 5.36], [0.012, 3.562, 5.335], [1.543, 6.22, 7.171], [-1.511, 6.23, 7.209], [0.021, 3.568, 7.21], [1.511, 0.914, 7.237], [-3.047, 8.858, 7.238], [-6.17, 8.926, 7.231], [-4.594, 11.498, 7.249], [-4.638, 6.274, 7.264], [3.1, 3.499, 7.259], [-3.088, 5.381, 7.717], [-1.503, 2.624, 7.716], [-6.202, 10.724, 7.883], [-3.009, 10.601, 7.88], [-4.637, 8.093, 7.896], [-4.569, 13.242, 7.9], [1.522, 2.692, 7.92], [-1.512, 7.968, 7.919], [0.01, 5.335, 7.906], [-1.744, 3.028, 9.471], [-2.862, 4.968, 9.472], [-6.431, 11.013, 9.75], [-2.752, 10.323, 9.744], [-4.805, 8.49, 9.751], [-4.38, 12.855, 9.754], [1.444, 2.843, 9.829], [-1.432, 7.816, 9.828], [0.018, 5.338, 9.845], [-4.591, 10.664, 11.052], [-6.903, 9.334, 11.33], [1.865, 4.741, 11.292], [0.435, 7.238, 11.302], [-1.842, 5.921, 11.29], [-0.414, 3.428, 11.293], [-5.554, 6.951, 11.293], [3.232, 2.385, 11.362], [0.963, 1.053, 11.316], [-3.206, 8.277, 11.377], [0.011, 5.335, 13.306], [-0.912, 1.594, 13.323], [-3.678, 6.409, 13.324], [-5.082, 8.819, 13.316], [-4.116, 12.497, 13.312], [-2.746, 10.101, 13.353], [-6.451, 11.219, 13.352], [-2.299, 4.008, 13.302], [-1.365, 7.737, 13.342], [1.39, 2.932, 13.338], [0.937, 1.061, 15.279], [-4.599, 10.656, 15.287], [-1.832, 5.866, 15.288], [1.851, 4.81, 15.276], [-5.522, 6.938, 15.293], [-0.457, 3.475, 15.281], [3.242, 2.401, 15.288], [-3.213, 8.263, 15.3], [0.479, 7.194, 15.293], [-6.907, 9.326, 15.293], [-0.928, 1.622, 17.277], [-6.44, 11.18, 17.268], [-3.666, 6.392, 17.318], [0.009, 5.344, 17.282], [-2.749, 10.12, 17.276], [1.39, 2.938, 17.238], [-4.146, 12.528, 17.242], [-1.365, 7.738, 17.272], [-2.297, 4.004, 17.279], [-5.057, 8.784, 17.261], [0.932, 1.087, 19.188], [-4.594, 10.648, 19.195], [-1.82, 5.869, 19.244], [1.842, 4.791, 19.232], [-5.53, 6.942, 19.257], [-0.466, 3.463, 19.23], [3.239, 2.405, 19.182], [-3.212, 8.262, 19.234], [0.482, 7.203, 19.249], [-6.899, 9.326, 19.208]]}}], "notes_on_the_results": {"notes": ["the search could add or remove atoms at the chemical potentials given, as if from a reservoir, and the interface energy includes what that gained; had the two crystals been their only source, with pure elements left over, the same cells would give 2.23 J/m², or less if those elements reacted in turn"]}, "run_times": ["structure search with the learned potential PET-MAD, 2 runs (74 to 223 atoms): 443 to 889 s each on 16 vCPUs (AMD EPYC, Intel Xeon).", "r²SCAN relaxation in our DFT code (223 atoms): 957 s on 16 vCPUs (AMD EPYC).", "r²SCAN single point in our DFT code (223 atoms): 1,034 s on 16 vCPUs (AMD EPYC)."]}